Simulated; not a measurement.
{"material": "amorphous B₇₀N₃₀ at 3.190 g/cm³", "nominal_atomic_percent": {"B": 70.0, "N": 30.0}, "how_its_cells_were_made": "Learned potentials (NEPs) cooled 6 melts of about 100 atoms (starting temperature 4500 to 4900 K) at 10 to 160 K/ps, at the stated density. Of several coolings of each, the amorphous one of lowest energy was annealed by the learned potential PET-MAD. The amorphous ones were 6 from NEP89. VASP, in r²SCAN+rVV10 without spin, then relaxed each glass's atoms at 0 K. Springs hindered gas molecules from forming while it was hot. The density is an input. So fast a quench leaves far more dangling bonds than a real film has, and the composition may really crystallise or unmix.", "cell": "Number 6 of 6. One cell's values scatter about the glass's.", "atoms_in_the_cell": {"B": 70, "N": 30}, "structure": {"method": "A learned potential's quench, last relaxed in r²SCAN+rVV10 by our DFT code.", "cubic_cell_side_angstrom": 8.493, "positions_angstrom": {"B": [[1.29, 5.43, 3.33], [7.78, 1.3, 2.03], [4.26, 4.53, 4.83], [3.08, 7.17, 6.03], [8.24, 5.36, 1.26], [6.92, 4.54, 3.3], [1.3, 5.2, 5.16], [2.48, 4.66, 7.35], [0.89, 1.27, 3.62], [2.17, 7.64, 3.8], [1.26, 6.88, 0.53], [4.93, 7.96, 0.86], [2.78, 5.35, 4.25], [7.14, 6.14, 4.07], [0.98, 2.05, 6.2], [0.56, 3.34, 2.47], [7.02, 7.75, 6.45], [7.75, 2.1, 7.04], [1.91, 8.33, 8.39], [3.75, 0.7, 2.47], [1.5, 0.84, 1.35], [1.93, 2.76, 4.93], [4.99, 0.62, 8.0], [5.76, 4.03, 7.72], [6.1, 8.49, 3.29], [0.53, 0.7, 5.21], [2.15, 4.37, 1.28], [7.99, 0.84, 8.08], [2.8, 7.39, 1.19], [7.32, 7.6, 0.48], [4.45, 2.17, 7.95], [5.55, 5.41, 3.88], [4.16, 7.15, 3.52], [0.78, 3.72, 5.69], [5.78, 6.53, 5.08], [1.19, 5.78, 7.77], [3.62, 7.99, 8.26], [4.85, 0.23, 5.64], [0.47, 3.33, 7.34], [3.67, 4.94, 2.93], [7.65, 1.4, 4.6], [2.51, 5.74, 0.51], [2.58, 4.15, 5.52], [1.53, 6.62, 6.27], [1.89, 3.5, 8.37], [4.42, 3.44, 1.03], [2.82, 2.51, 2.72], [1.62, 2.05, 7.71], [8.32, 4.88, 7.91], [5.69, 3.76, 4.22], [3.02, 2.29, 0.21], [5.98, 2.59, 3.04], [0.83, 7.39, 7.48], [7.04, 3.81, 5.42], [7.77, 7.98, 5.0], [7.36, 3.62, 7.92], [0.04, 7.56, 2.62], [3.36, 0.95, 7.43], [5.76, 1.21, 0.98], [0.31, 6.63, 4.93], [5.44, 6.99, 7.38], [5.57, 2.54, 5.68], [6.97, 3.45, 1.12], [8.23, 4.82, 4.55], [3.83, 5.46, 7.93], [6.91, 4.9, 6.74], [5.66, 5.64, 1.28], [2.79, 1.29, 4.92], [3.91, 4.28, 6.52], [4.77, 2.41, 4.26]], "N": [[4.78, 5.93, 2.67], [3.68, 1.66, 3.67], [0.5, 0.53, 2.4], [5.92, 6.93, 0.43], [0.99, 6.84, 3.49], [0.97, 1.02, 0.06], [1.47, 2.64, 3.4], [8.41, 6.88, 1.29], [7.92, 7.86, 7.6], [5.67, 2.67, 1.56], [7.14, 0.64, 0.86], [3.19, 6.76, 4.58], [1.75, 0.4, 4.42], [5.14, 0.28, 2.05], [5.7, 0.0, 6.82], [6.83, 1.37, 3.33], [5.19, 7.92, 4.41], [4.91, 4.71, 0.3], [4.87, 3.1, 6.91], [6.27, 6.26, 6.44], [7.26, 7.52, 3.41], [3.48, 0.51, 5.99], [0.87, 4.7, 2.13], [3.1, 7.86, 2.62], [3.99, 6.85, 7.29], [6.9, 4.85, 1.77], [8.09, 2.7, 1.73], [7.05, 2.27, 5.72], [3.38, 3.77, 2.12], [2.8, 1.54, 1.54]]}}, "density": {"method": "It's an input.", "g_per_cm3": 3.19}, "pressure": {"method": "The static pressure at that density, in r²SCAN+rVV10 by our DFT code.", "known_error": "It was within 1.5 GPa of VASP's in 19 films. It depends on the quench, and isn't a prediction of a deposited film's stress.", "caution": "Some of these results are doubtful; see the notes after them.", "gpa": 28.4, "notes_on_the_results": {"caution": ["At this density the quenched network is strongly compressed, so the values below aren't those of a film that is free of stress."]}}, "thermal_conductivity": {"method": "Calculated by the harmonic theory of Allen and Feldman, in r²SCAN+rVV10 without spin, by our plane-wave PAW DFT code. That relaxed the cell's atoms again at its volume, to 0.003 eV/Å, and found its force constants by perturbation theory, at 500 eV and the k-point (¼, ¼, ¼). They were interpolated to 4×4×4 wavevectors. The long-ranged forces of the Born charges are left out in this cell, and the levels there are smeared by 0.05 eV. A mode's diffusivity sums its couplings to the others by the heat flux, and we gave that sum's delta function a Gaussian's standard deviation of 2.6 meV, which is four spacings of the lower half of the modes. The modes have Bose–Einstein statistics, and the structure is frozen at every temperature. Anharmonicity, the long free paths of sound waves, any electrons' heat and a film's interfaces are left out.", "known_error": "It failed its check, and can read far too low. For 17 films of silicon nitride, silicon and carbon at room temperature, it gave a median 0.7 of the measured value, and 0.4 to 1.0 for eight in ten. It told them apart no better than one constant does. Hydrogenated silicon came out at a third of the measured value, and a bulk diamond-like carbon at under a tenth. Three carbon films read 0.8 to 1.5 at room temperature, and 0.4 to 0.9 at 100 K.", "cautions": ["Some of these results are doubtful; see the notes after them."], "at_300_k_w_per_m_k": 2.18, "along_x_y_and_z_at_300_k_w_per_m_k": [2.31, 2.06, 2.18], "by_temperature_w_per_m_k": {"100 K": 0.491, "150 K": 0.961, "200 K": 1.43, "250 K": 1.84, "300 K": 2.18, "400 K": 2.68, "500 K": 3.0, "600 K": 3.21}, "notes_on_the_results": {"cautions": ["In this cell, halving or doubling the Gaussian changes the value at 300 K by 15%.", "In this cell, halving or doubling the Gaussian changes the value at 100 K by 44%.", "Its response to a field was very uneven, or off by over 10% by the program's estimate, so it was run again without the field."]}}, "run_times": ["r²SCAN+rVV10 relaxation, perturbation theory with a field and Allen–Feldman sums in our DFT code (100 atoms): 302 s on 16 vCPUs (AMD EPYC).", "r²SCAN+rVV10 relaxation, perturbation theory and Allen–Feldman sums in our DFT code (100 atoms): 230 s on 16 vCPUs (AMD EPYC)."]}